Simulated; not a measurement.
{"formula": "Sr2FeN2", "space_group": "P-1", "property": "orbital make-up of the electronic states", "method": {"name": "r²SCAN, with Löwdin's projections of the states", "program": "our DFT code", "known_error": "In our tests on 61 crystals, our DFT code and VASP agreed within 0.05 eV on a centre and 1 point on a share nine times in ten, but another choice of orbitals often changes a share by 10 to 60% of itself, and typically moves a centre by 0.1 eV, or by 0.3 for an early metal's d and 0.7 for a metal's p."}, "notes": ["Our DFT code projects the states on free atoms' orbitals, made orthogonal by Löwdin's method, and our own script averages over energy, so counts and shares are approximate.", "A shell's centre is the mean energy of the middle 80% of its filled states, over all its element's atoms, and its marks are the means around their 10% and 90% points. Its count includes its share of the bonds, so a formally empty shell has one too.", "What a shell has below the lowest energy that is counted, as in the 2s bands of N, O and F, is left out, so its count can be short.", "Energies are from the valence-band top, and states are counted down to −12 eV. A shell may have gaps between its marks, so its centre is a mean and needn't be a level. Weight in a distant band can pull a mark far out, and the centre too.", "The shares of the highest filled and the lowest empty state are means over any states that are degenerate with them. Those within 0.3 eV can differ, since a flatter band nearby can outweigh that state.", "The rest of the states lies in shells that aren't named, such as most elements' outer s, or in no orbital, as between the atoms. Most metals' empty p shells aren't projected on, so their neighbours' counts and shares take in part of that weight.", "The empty d shell of Sr is projected on for the shares, and not for the counts.", "The d shell of Sr is wide enough to take in part of the neighbours' states, so its weight in the filled states can be too high.", "The remaining notes are on the crystal's structure and ground state.", "r²SCAN can choose the wrong magnetic order, or give one to a crystal that really has none.", "r²SCAN puts the magnetic metals Cr, Fe and Co too low in energy beside many of their compounds, so this crystal's energy above the hull may be too high."], "caution": "The crystal's structure or ground state is in some doubt; see the notes after the results.", "structure": {"cell": {"a": 6.514, "b": 8.678, "c": 8.908, "alpha": 90.18, "beta": 109.41, "gamma": 102.32}, "sites": [["Sr", "2i", 0.114, 0.6941, 0.8312], ["Sr", "2i", 0.1356, 0.7006, 0.238], ["Sr", "2i", 0.2715, 0.4366, 0.5654], ["Sr", "2i", 0.3577, 0.1356, 0.8574], ["Sr", "2i", 0.3905, 0.1544, 0.3218], ["Fe", "1a", 0, 0, 0], ["Fe", "2i", 0.0882, 0.8939, 0.5233], ["Fe", "2i", 0.3916, 0.4679, 0.0897], ["N", "2i", 0.1851, 0.7156, 0.5485], ["N", "2i", 0.2107, 0.1085, 0.5446], ["N", "2i", 0.2599, 0.9293, 0.0681], ["N", "2i", 0.294, 0.4389, 0.865], ["N", "2i", 0.3011, 0.4445, 0.2692]], "relaxed_in": "r²SCAN", "starting_structure": "a calculated one from the Materials Project"}, "values": {"filled_shells": {"Fe 3d": {"electrons_per_atom": 6.4, "centre_eV": -2.79, "lower_mark_eV": -4.8, "upper_mark_eV": -0.8}, "N 2p": {"electrons_per_atom": 4.6, "centre_eV": -2.87, "lower_mark_eV": -4.7, "upper_mark_eV": -1.1}}, "shares_within_0.3_eV_of_the_valence_band_top_percent": {"N 2p": 41, "Fe 3d": 35, "Sr 4d": 18, "the rest": 6}, "shares_within_0.3_eV_of_the_conduction_band_bottom_percent": {"Fe 3d": 39, "N 2p": 31, "Sr 4d": 24, "the rest": 6}, "shares_of_the_highest_filled_state_percent": {"N 2p": 45, "Fe 3d": 34, "Sr 4d": 16, "the rest": 5}, "shares_of_the_lowest_empty_state_percent": {"Fe 3d": 39, "Sr 4d": 29, "N 2p": 26, "the rest": 6}, "other_spins_edge_below_the_valence_band_top_eV": 0.04, "other_spins_edge_above_the_conduction_band_bottom_eV": 0.62, "top_and_bottom_have_opposite_spins": true}, "ground_state": {"method": "r²SCAN", "program": "our DFT code", "energy_above_hull_meV_per_atom": 12, "magnetic_order": "ferrimagnetic", "kind_of_order_is_decided_in_this_method": false}, "notes_on_the_results": {"notes": ["The remaining notes are on the crystal's structure and ground state.", "The magnetic order is undecided, since most of the net moment is that of Fe spins, alone or in chains or layers, on which the other spins' couplings largely cancel, and no order was obtained that differs only in that these alternate.", "In its magnetic order, a distortion shifts atoms by up to 0.06 Å, which is averaged out in the structure that is given.", "Without a U, the gap in r²SCAN of a compound with moments on an open d shell can be several times too narrow."]}, "run_times": {"this_property": ["Our DFT code, r²SCAN single point with density of states, 2 runs (25 atoms, 80 k-points, 490-point k-mesh for the density of states, spin-polarised): 14 to 15 min each on 32 vCPUs (AMD EPYC).", "Of these, the runs added for the analysis of the shells (methods run: r²SCAN) used 7.3 vCPU-hours.", "Of these, the runs added for the analysis of the band edges (methods run: r²SCAN) used 7.9 vCPU-hours.", "A calculation may also rest on runs that weren't added for it."]}}